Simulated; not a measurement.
{"formula": "CdIn4Sb4Se", "space_group": "R3m", "property": "second-order optical susceptibility", "method": {"name": "r²SCAN perturbation theory to third order, for the electrons at low frequency with the ions held, on the structure from r²SCAN+rVV10", "program": "The DFT code, with our own scripts for the figures over directions", "known_error": "The error of these figures isn't known, since our tests against measurement counted no such run."}, "notes": ["The response has local fields but no excitons, and keeps r²SCAN's own gap, which is about 0.1 eV on its k-mesh, though a mesh can miss the band edges."], "caution": "Some of these results are doubtful; see the notes after them.", "structure": {"cell": {"a": 4.57, "c": 55.59}, "sites": [["Cd", "3a", 0, 0, 0], ["In", "3a", 0, 0, 0.1983], ["In", "3a", 0, 0, 0.3957], ["In", "3a", 0, 0, 0.5997], ["In", "3a", 0, 0, 0.7968], ["Sb", "3a", 0, 0, 0.1473], ["Sb", "3a", 0, 0, 0.5487], ["Sb", "3a", 0, 0, 0.7458], ["Sb", "3a", 0, 0, 0.9501], ["Se", "3a", 0, 0, 0.3484]], "relaxed_in": "r²SCAN+rVV10", "starting_structure": "a calculated one, made by putting other elements into a structure from the Materials Project or the Crystallography Open Database and relaxing it with the learned potential PET-OMat"}, "values": {"powder_d_pm_per_V": null, "largest_d_with_pump_and_harmonic_polarised_alike_pm_per_V": null}, "ground_state": {"method": "r²SCAN+rVV10", "program": "dft", "energy_above_hull_meV_per_atom": 18, "magnetic_order": "none"}, "notes_on_the_results": {"notes": ["This run failed a check, so its figures are only in these notes, as calculated, and aren't given as values. In r²SCAN+rVV10 the gap is only 0.05 eV, under our limit of 0.3 eV, below which a response of third order may be far off. In r²SCAN+rVV10 the least direct gap is only 0.05 eV, under our limit of 0.7 eV, below which a response of third order depends strongly on the gap, and may not be converged.", "d = χ⁽²⁾/2 in pm/V, with x along a and z along c: d₂₂ = +2274, d₃₃ = −404, d₃₁ = −110, and symmetry gives the rest.", "Kurtz and Perry's root mean square over orientations, as for a powder, is 1586 pm/V. With the pump and its harmonic polarised alike, d reaches 2282 pm/V, at θ = 87° from z and φ = 30° from x.", "The electrons' refractive index at low frequency is 4.035 for light polarised across c and 3.568 along it. Miller's ratio, the powder's d over the cube of the mean susceptibility of 14.1, is 0.566 pm/V. The run bounds its own numerical error at 6.18 pm/V in an entry of d.", "Spin–orbit coupling, which this response leaves out, closes the crystal's calculated gap, and if it closes the real one these values don't hold.", "The remaining notes are on the crystal's structure and ground state.", "In r²SCAN+rVV10, a gap as narrow as this crystal's is often half the real one, or less."]}, "run_times": {"this_property": ["r²SCAN DFPT Raman tensors and χ⁽²⁾ with their ground state (10 atoms, 25 k-points, 1,600-point k-mesh for the density and further k-points of its own for the field's response): 45 min on 16 vCPUs (AMD EPYC)."]}}